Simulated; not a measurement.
{"formula": "CsTl2MoCl8", "space_group": "P2/m", "property": "orbital make-up of the electronic states", "method": {"name": "r²SCAN+U+rVV10 (U = 2.7 eV on Mo), with Löwdin's projections of the states", "program": "our DFT code", "known_error": "In our tests on eleven compounds of Cr to Ni, VASP's U, which acts on other orbitals than our DFT code's, gave the d states 1 to 9 points more of the valence edge, in one made the lowest empty state another band's, and moved the d states' centre up by up to 0.4 eV and the anion's p down by up to 0.6 in the five where those were compared, while another choice of orbitals often changes a share by 10 to 60% of itself."}, "notes": ["Our DFT code projects the states on free atoms' orbitals, made orthogonal by Löwdin's method, and our own script averages over energy, so counts and shares are approximate.", "A shell's centre is the mean energy of the middle 80% of its filled states, over all its element's atoms, and its marks are the means around their 10% and 90% points. Its count includes its share of the bonds, so a formally empty shell has one too.", "Energies are from the valence-band top, and states are counted down to −17 eV. A shell may have gaps between its marks, so its centre is a mean and needn't be a level. Weight in a distant band can pull a mark far out, and the centre too.", "The U lowers the filled states of the shell that it acts on and raises the empty ones, so these figures depend on its size.", "The shares of the highest filled and the lowest empty state are means over any states that are degenerate with them. Those within 0.3 eV can differ, since a flatter band nearby can outweigh that state.", "The rest of the states lies in shells that aren't named, such as most elements' outer s, or in no orbital, as between the atoms. Most metals' empty p shells aren't projected on, so their neighbours' counts and shares take in part of that weight.", "The empty d shell of Cs isn't projected on, so the other atoms' shares take in part of that weight.", "These states are calculated without spin–orbit coupling, which would split Cs 5p and Tl 6p.", "The remaining notes are on the crystal's structure and ground state.", "r²SCAN+U+rVV10 can choose the wrong magnetic order, or give one to a crystal that really has none."], "caution": "The crystal's structure or ground state is in some doubt; see the notes after the results.", "structure": {"cell": {"a": 5.915, "b": 9.195, "c": 7.058, "beta": 116.31}, "sites": [["Cs", "1a", 0, 0, 0], ["Tl", "2l", 0.5, 0.2489, 0.5], ["Mo", "1b", 0, 0.5, 0], ["Cl", "2m", 0.3642, 0, 0.6673], ["Cl", "2n", 0.4525, 0.5, 0.2156], ["Cl", "4o", 0.0253, 0.3138, 0.7636]], "relaxed_in": "r²SCAN+U+rVV10 (U = 2.7 eV on Mo)", "starting_structure": "a calculated one from the Alexandria database"}, "values": {"filled_shells": {"Cs 5p": {"electrons_per_atom": 6.0, "centre_eV": -7.0, "lower_mark_eV": -7.1, "upper_mark_eV": -6.3}, "Tl 6s": {"electrons_per_atom": 1.6, "centre_eV": -4.15, "lower_mark_eV": -6.1, "upper_mark_eV": -0.3}, "Tl 6p": {"electrons_per_atom": 1.0, "centre_eV": null, "lower_mark_eV": null, "upper_mark_eV": -1.9}, "Mo 4d": {"electrons_per_atom": 4.5, "centre_eV": -3.16, "lower_mark_eV": null, "upper_mark_eV": -0.6}, "Cl 3p": {"electrons_per_atom": 5.4, "centre_eV": -2.57, "lower_mark_eV": -4.4, "upper_mark_eV": -1.3}}, "shares_within_0.3_eV_of_the_valence_band_top_percent": {"Cl 3p": 57, "Tl 6s": 35, "Mo 4d": 5, "Tl 6p": 1, "the rest": 2}, "shares_within_0.3_eV_of_the_conduction_band_bottom_percent": {"Cl 3p": 56, "Tl 6s": 35, "Mo 4d": 7, "the rest": 2}, "shares_of_the_highest_filled_state_percent": {"Cl 3p": 59, "Tl 6s": 34, "Mo 4d": 4, "the rest": 2}, "shares_of_the_lowest_empty_state_percent": {"Cl 3p": 57, "Tl 6s": 40, "Mo 4d": 1, "the rest": 2}}, "ground_state": {"method": "r²SCAN+U+rVV10", "program": "our DFT code", "energy_above_hull_meV_per_atom": 114, "magnetic_order": "antiferromagnetic"}, "notes_on_the_results": {"notes": ["Part of Tl 6p lies far down, among the s bands, which pull its lower mark down to −15.1 eV, and can pull its centre too, which comes out at −6.20 eV, so neither is given as a value.", "Part of Mo 4d lies far down, among the s bands, which pull its lower mark down to −7.3 eV, so that isn't given as a value.", "The highest energy at which Cs 5p holds most of the states is −6.84 eV, and the next band begins 0.85 eV above that.", "The remaining notes are on the crystal's structure and ground state.", "The electrons with a U may settle in several states, and this is the lowest that a search found in this cell.", "The gap in r²SCAN+U+rVV10 may be too narrow, but a U on Mo or W can also open a gap in a crystal that is really a metal."]}, "run_times": {"this_property": ["Our DFT code, r²SCAN+U+rVV10 single point with density of states (24 atoms, 80 k-points, 324-point k-mesh for the density of states, spin-polarised): 3.2 min on 16 vCPUs (Intel Xeon)."]}}